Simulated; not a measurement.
{"formula": "LaNiRhB2C", "space_group": "I-4m2", "property": "relaxed structure and formation energy", "method": {"name": "r²SCAN", "program": "dft", "known_error": "On alloys and other crystals with few anions or none in our tests, it missed measured formation enthalpies by 0.05 eV per atom and volumes by 1.5% on average. Its competing phases and elements may have used one too. Put on one zero, their energies agreed within 0.13 meV per atom in nine of ten, but about one magnetic run in fifty ended in another state."}, "notes": ["A learned potential took the relaxation's first steps, and DFT finished it. No distortion of lower symmetry was looked for, except any that an order of spins or orbitals brings, so the crystal may be unstable against one.", "The hull is built from a list of measured and predicted phases of these elements, in the same method. Most of those were relaxed by a learned potential and then loosely by DFT, which in a few left the potential's cell as it was.", "In our tests the cohesive energies of 22 transition metals missed by 0.4 eV per atom on average, and a compound carries its elements' errors in proportion.", "The states at the Fermi level are averaged over about 0.1 eV.", "Our list of phases has no other structure of this formula, so none was compared."], "structure": {"cell": {"a": 3.801, "c": 10.21}, "sites": [["La", "2a", 0, 0, 0], ["Ni", "2c", 0, 0.5, 0.25], ["Rh", "2d", 0, 0.5, 0.75], ["B", "4e", 0, 0, 0.3531], ["C", "2b", 0, 0, 0.5]], "relaxed_in": "r²SCAN", "before_relaxation": {"source": "a calculated one from the Open Quantum Materials Database", "space_group": "I-4m2", "cell": {"a": 3.816, "c": 10.256}, "sites": [["La", "2a", 0, 0, 0], ["Ni", "2c", 0, 0.5, 0.25], ["Rh", "2d", 0, 0.5, 0.75], ["B", "4e", 0, 0, 0.3536], ["C", "2b", 0, 0, 0.5]]}}, "values": {"formation_energy_eV_per_atom": -0.603, "energy_above_hull_meV_per_atom": 0, "cohesive_energy_eV_per_atom": 6.27, "band_gap_eV": 0.0, "states_at_fermi_level_per_eV_per_atom": 0.17, "unenhanced_sommerfeld_coefficient_mJ_per_K2_per_mol_of_atoms": 0.41, "density_g_per_cm3": 7.52, "volume_Å3_per_atom": 12.29, "magnetic_order": "none", "dimensions_of_bonding": 3, "is_polar": false, "nearest_neighbours_Å": {"B–C": 1.5, "Ni–B": 2.17, "Rh–B": 2.17, "La–C": 2.69}, "neighbours": {"La": "4 C at 2.69 Å, 10 B (8 at 3.08 and 2 at 3.61 Å), 4 Ni at 3.18 Å, 4 Rh at 3.18 Å and 4 La at 3.80 Å", "Ni": "4 B at 2.17 Å, 4 Rh at 2.69 Å and 4 La at 3.18 Å [NiB₄ tetrahedron, angles 104 to 122°]", "Rh": "4 B at 2.17 Å, 4 Ni at 2.69 Å and 4 La at 3.18 Å [RhB₄ tetrahedron, angles 104 to 122°]", "B": "1 C at 1.50 Å, 2 Ni at 2.17 Å and 2 Rh at 2.17 Å", "C": "2 B at 1.50 Å (180° apart) and 4 La at 2.69 Å"}, "shortest_distances_of_other_pairs_Å": {"Ni–Ni": 3.8, "Rh–Rh": 3.8}, "lowest_mixture_of_other_formulas": [{"formula": "LaRh2B2C", "space_group": "I4/mmm", "share_of_atoms": 0.333, "formation_energy_eV_per_atom": -0.666, "structure_is_from": "the Materials Project"}, {"formula": "LaB2C2", "space_group": "P4/mbm", "share_of_atoms": 0.278, "formation_energy_eV_per_atom": -0.525, "structure_is_from": "the Materials Project"}, {"formula": "LaNi12B6", "space_group": "Cmc2_1", "share_of_atoms": 0.264, "formation_energy_eV_per_atom": -0.407, "structure_is_from": "the Materials Project"}, {"formula": "LaRh2B2", "space_group": "Fddd", "share_of_atoms": 0.069, "formation_energy_eV_per_atom": -0.759, "structure_is_from": "OQMD"}, {"formula": "LaRh", "space_group": "P6_3/mmc", "share_of_atoms": 0.056, "formation_energy_eV_per_atom": -0.812, "structure_is_from": "Alexandria"}], "energy_above_that_mixture_meV_per_atom": -31}, "notes_on_the_results": {"notes": ["Through its 4 C, La shares edges with 4 La, and corners with 4 La (La–C–La 180°). That count leaves out Ni, Rh and B.", "The formation energy is relative to double hcp La, ferromagnetic fcc Ni, fcc Rh, α-rhombohedral B and graphite.", "No lower state came from starting with parallel spins.", "Its electrons could fill whole bands, but these overlap the next by at least 1.21 eV."]}, "run_times": {"relaxation_and_ground_state": ["The learned potential PET-OMat, first guess at the structure, which DFT may not use (6 atoms): 9 s on 4 vCPUs (AMD EPYC).", "r²SCAN single point, 5 runs (6 atoms): from 10 s (147 k-points, spin-polarised) to 20 s (1,200 k-points) on 4 vCPUs (AMD EPYC), summing to 70 s.", "r²SCAN relaxation (6 atoms, 512 k-points, 5 steps): 16 s on 4 vCPUs (AMD EPYC).", "r²SCAN relaxation (6 atoms, 1,200 k-points, 5 steps): 10 s on 16 vCPUs (AMD EPYC).", "r²SCAN single point with band energies (6 atoms, 576 k-points, bands at 284 k-points): 26 s on 4 vCPUs (AMD EPYC).", "Together these used 11 vCPU-minutes."]}}